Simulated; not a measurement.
{"formula": "CuAu4Zn3", "space_group": "I4/mmm", "property": "electric field gradients and quadrupole couplings", "method": {"name": "r²SCAN", "program": "dft", "known_error": "These runs use's own PAW data, which differ from the ground state's."}, "notes": ["The gradients are for atoms at rest. Vzz is the tensor's principal value of largest size. A coupling is the size of eQVzz/h, for the isotope's tabulated quadrupole moment Q (Stone, IAEA, INDC(NDS)-0833, 2021). A site's number counts its element's sites in the structure's order.", "Spin–orbit coupling is left out, which can move the gradients at and beside Au. In our tests it moved some heavy elements' by next to nothing, and Bi's in Bi₂Se₃ by over half."], "caution": "Some of these results are doubtful; see the notes after them.", "values": {"sites": {"Cu": {"Vzz_1e21_V_per_m2": 0.1, "asymmetry": 0.0, "isotope": "63Cu", "quadrupole_coupling_size_MHz": 0.519, "highest_NQR_line_MHz": 0.259}, "Au": {"Vzz_1e21_V_per_m2": 5.16, "asymmetry": 0.5, "Vzz_axis": "at right angles to c", "isotope": "197Au", "quadrupole_coupling_size_MHz": 68.3, "highest_NQR_line_MHz": 35.5}, "Zn1": {"Vzz_1e21_V_per_m2": 0.53, "asymmetry": 0.0, "isotope": "67Zn", "quadrupole_coupling_size_MHz": 1.57, "highest_NQR_line_MHz": 0.471}, "Zn2": {"Vzz_1e21_V_per_m2": -0.36, "asymmetry": 0.0, "isotope": "67Zn", "quadrupole_coupling_size_MHz": 1.06, "highest_NQR_line_MHz": 0.318}}}, "structure": {"cell": {"a": 4.499, "c": 12.111}, "sites": [["Cu", "2a", 0, 0, 0], ["Au", "8g", 0, 0.5, 0.1241], ["Zn", "2b", 0, 0, 0.5], ["Zn", "4e", 0, 0, 0.2468]], "relaxed_in": "r²SCAN", "starting_structure": "a calculated one from the Alexandria database"}, "ground_state": {"method": "r²SCAN", "program": "dft", "energy_above_hull_meV_per_atom": 4, "magnetic_order": "none"}, "notes_on_the_results": {"notes": ["By Löwdin's projections in the DFT code, Au's d orbitals hold 9.79 electrons, and dxy + dx²−y² − (dxz + dyz)/2 − dz² is 0.00, with z along the axis of Vzz. These counts move charge from anions to cations, so they compare only between sites with like neighbours, and to about 0.03 electron. A positive imbalance makes Vzz more positive, but uneven p orbitals, which aren't counted, often outweigh it.", "The gradient at Au is less sure than the known error says. Those of linear gold(I) were 11 to 38% too small, and those of square-planar gold(III) up to 1.9 mm/s off, most of all where the measured one is near zero.", "At Cu, Zn1 and Zn2, a coarser mesh of k-points may change the gradient by up to a quarter, or by 0.04 × 10²¹ V/m² where it is small."]}, "run_times": {"this_property": ["r²SCAN single point with electric field gradients (8 atoms, 3,888 k-points): 76 s on 4 vCPUs (Intel Xeon).", "r²SCAN single point with electric field gradients on a coarser k-mesh as a check (8 atoms, 1,600 k-points): 13 s on 4 vCPUs (Intel Xeon).", "r²SCAN single point (8 atoms, 800 k-points): 26 s on 4 vCPUs (AMD EPYC).", "Together these used 7.7 vCPU-minutes."]}}